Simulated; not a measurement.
{"formula": "Sm4O4Se3", "space_group": "Amm2", "property": "large polarons", "method": {"name": "r²SCAN, by Fröhlich's model and Feynman's solution of it, from the band masses, the Born charges and the vibrations at Γ", "program": "our DFT code", "known_error": "In our tests on six simple semiconductors and halides, the electrons' coupling lay within 20% of the value that follows from measurements in five (listed by Devreese, arXiv:cond-mat/0004497) and was half of it in CuCl (whose measured phonon we took from memory), and holes, edges of d or f bands and compounds of Pb, Bi or Po weren't tested; none of those tests used our PAW files with 4f in the core."}, "notes": ["Spin–orbit coupling is left out. Where an edge is made of the levels of Se, other than s levels, it can change that carrier's mass severalfold, and the other values change with the mass.", "With 4f held in the core, the band edges are those of the other electrons, and the real crystal may have a 4f level between them.", "Masses are in electron masses, at the polar phonons' energy from each band edge, and α is the Fröhlich coupling. The model leaves out short-range forces, which can trap a carrier whatever its α.", "Here k is in the reciprocal vectors of the cell that is given.", "The remaining notes are on the crystal's structure and ground state.", "Sm is calculated as trivalent, with its 4f electrons held in the core, so their moment and levels are left out. Its PAW file is pslibrary's, regenerated with an added f projector that was set by agreement with VASP.", "Sm's empty 4f level may really lie below the conduction band, and narrow the gap.", "The gap in r²SCAN is typically 20 to 30% too narrow, by our tests."], "values": {"electron_frohlich_coupling": 1.37, "electron_polaron_binding_meV": 50, "electron_polaron_mass_m_e": 0.35, "hole_frohlich_coupling": 1.86, "hole_polaron_binding_meV": 63, "hole_polaron_mass_m_e": 1.2, "mean_longitudinal_polar_phonon_meV": 33}, "structure": {"cell": {"a": 8.408, "b": 3.945, "c": 12.737}, "sites": [["Sm", "2a", 0, 0, 0], ["Sm", "2b", 0.5, 0, 0.0168], ["Sm", "4c", 0.2369, 0, 0.6807], ["O", "2a", 0, 0, 0.5871], ["O", "2b", 0.5, 0, 0.6145], ["O", "4c", 0.2442, 0, 0.0854], ["Se", "2a", 0, 0, 0.3108], ["Se", "4c", 0.3531, 0, 0.3539]], "relaxed_in": "r²SCAN", "starting_structure": "a measured one from the Crystallography Open Database"}, "ground_state": {"method": "r²SCAN", "program": "our DFT code", "energy_above_hull_meV_per_atom": 0, "magnetic_order_without_4f_moments": "none"}, "notes_on_the_results": {"notes": ["ε∞ is 7.49 and ε₀ is 21.7, and 1/ε∞ − 1/ε₀, as a mean over directions, is 0.0926. The longitudinal polar modes that screen most lie between 13 and 64 meV. One mean stands for them only roughly.", "Electrons, at the zone-boundary point k = (0.5, 0, 0): the conductivity mass is 0.23, and α uses ⟨√m⟩² = 0.42. Summed over the polar modes, α is 1.37, and with a mean phonon of 36 meV the length √(ħ/2mω) is 15.9 Å. The polaron is bound by 50.0 meV, and its mass is 0.35. With the band's anisotropy, the coupling is taken to add to the polaron's mass as α = 2.15 would in a round band. By direction and band, the masses run from about 0.083 to 2.2 or more, so one mass stands for them only roughly.", "Holes, at the zone-boundary point k = (0.5, 0, 0): the conductivity mass is 0.74, and α uses ⟨√m⟩² = 0.88. Summed over the polar modes, α is 1.86, and with a mean phonon of 33 meV the length √(ħ/2mω) is 11.4 Å. The polaron is bound by 63.2 meV, and its mass is 1.2. With the band's anisotropy, the coupling is taken to add to the polaron's mass as α = 2.29 would in a round band. By direction and band, the masses run from about 0.38 to 2.5 or more, so one mass stands for them only roughly. Another valley at a point near k = (0.5, 0.42, 1), 0.09 eV further from the gap, is left out."]}, "run_times": {"this_property": ["Our DFT code, r²SCAN DFPT Γ-point phonons, permittivity and Born charges with their ground state (11 atoms, 96 k-points, 480-point k-mesh for the field's response in a reduced basis): 12 min on 16 vCPUs (AMD EPYC).", "Our DFT code, r²SCAN single point with band energies, 4 runs (11 atoms, 48 k-points): from 13 s (bands at 7 k-points) to 26 s (bands at 56 k-points) on 4 vCPUs (AMD EPYC), summing to 71 s.", "Together these used 3.3 vCPU-hours."]}}